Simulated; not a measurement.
{"series": "surface segregation, as the face changes (dopant: As; its sublattice: anion sites; crystal: AlN; cover: none)", "what_changes": "the face", "about": "These values are gathered from the members' own records, and the series may have further members that aren't given here. A pair of members is compared in the methods that have both. The methods disagree on it if two put it in opposite orders, each by more than any stated margin, and it's otherwise too close to tell if one is within that margin. Signs are counted likewise. A percentage is null where the mean size is within the margin. Agreement between methods doesn't show that they're right.", "quantities": [{"quantity": "the segregation energy from a deep layer to the lowest site in the outermost layer of the atoms that it replaces, with any cover left in place, in eV", "methods_and_checks": ["Plane-wave PAW DFT on slabs in VASP 6.6.1, with no zero-point terms. The structures were relaxed with r²SCAN+rVV10, and any other method is a single point on those. This sort of step missed our check against measurements. Against 6 measured segregation enthalpies on Si(001) and Ge(001), r²SCAN+rVV10 was off by 0.29 eV on average (53% of their mean size), and too low in 4. On the same structures the error was 0.30 eV (53%) in HSE06-D3(BJ), 0.26 eV (47%) in rev-vdW-DF2, 0.28 eV (51%) in RPBE. Of 9 differences over 0.3 eV between those cases, r²SCAN+rVV10 had the right sign in 8, and was off by 0.39 eV (72%) on average. The references are all one laboratory's, from growth that may not have reached equilibrium, and no compound was checked. These checks, and any counts of repeated searches, are from calculations in our DFT code, another code. On our DFT code's structures for 81 cases, VASP's barriers and energies differed from that code's by a mean 0.016 eV in r²SCAN+rVV10 (1.4% of their mean size), by 0.009 eV or less in HSE06-D3(BJ) and RPBE (under 1%), and by 0.031 eV in rev-vdW-DF2 (3%). In the 38 quickest of 64 cases that were repeated whole, r²SCAN+rVV10's values differed by a median 0.013 eV (1%). But three of those searches ended with another path or site, and had values up to fourfold, or 1.5 eV, apart. RPBE has no dispersion term, so can put a state that dispersion binds, as it does a large adsorbed molecule, far too high. The methods' agreement is therefore also counted without it. "], "members": [{"member": "(0001)-2×2 with metal adatoms", "note": "Its own record lists a doubt.", "r²SCAN+rVV10": -2.88, "HSE06-D3(BJ)": -2.69, "rev-vdW-DF2": -2.7, "RPBE": -2.83}, {"member": "(11-20)", "r²SCAN+rVV10": -4.43, "HSE06-D3(BJ)": -4.18, "rev-vdW-DF2": -4.33, "RPBE": -4.42}], "agreement": {"margin": 0.03, "all methods but RPBE": {"on_each_member's_sign": {"agree": 2, "disagree": 0}, "on_each_pair's_order": {"agree": 1, "disagree": 0}}, "all methods": {"on_each_member's_sign": {"agree": 2, "disagree": 0}, "on_each_pair's_order": {"agree": 1, "disagree": 0}}, "HSE06-D3(BJ) against r²SCAN+rVV10": {"on_each_member's_sign": {"agree": 2, "disagree": 0}, "on_each_pair's_order": {"agree": 1, "disagree": 0}, "mean_difference": 0.22, "mean_absolute_difference_as_percent_of_the_mean_size": 6.0, "mean_absolute_difference_in_changes_between_members_as_percent_of_their_mean_size": 3.9}, "rev-vdW-DF2 against r²SCAN+rVV10": {"on_each_member's_sign": {"agree": 2, "disagree": 0}, "on_each_pair's_order": {"agree": 1, "disagree": 0}, "mean_difference": 0.14, "mean_absolute_difference_as_percent_of_the_mean_size": 3.8, "mean_absolute_difference_in_changes_between_members_as_percent_of_their_mean_size": 5.2}, "RPBE against r²SCAN+rVV10": {"on_each_member's_sign": {"agree": 2, "disagree": 0}, "on_each_pair's_order": {"agree": 1, "disagree": 0}, "mean_difference": 0.03, "mean_absolute_difference_as_percent_of_the_mean_size": 0.8, "mean_absolute_difference_in_changes_between_members_as_percent_of_their_mean_size": 2.6}}}, {"quantity": "the segregation energy from a deep layer to the lowest site in the second outermost layer of the atoms that it replaces, with any cover left in place, in eV", "methods_and_checks": ["Plane-wave PAW DFT on slabs in VASP 6.6.1, with no zero-point terms. The structures were relaxed with r²SCAN+rVV10, and any other method is a single point on those. This sort of step missed our check against measurements. Against 6 measured segregation enthalpies on Si(001) and Ge(001), r²SCAN+rVV10 was off by 0.29 eV on average (53% of their mean size), and too low in 4. On the same structures the error was 0.30 eV (53%) in HSE06-D3(BJ), 0.26 eV (47%) in rev-vdW-DF2, 0.28 eV (51%) in RPBE. Of 9 differences over 0.3 eV between those cases, r²SCAN+rVV10 had the right sign in 8, and was off by 0.39 eV (72%) on average. The references are all one laboratory's, from growth that may not have reached equilibrium, and no compound was checked. These checks, and any counts of repeated searches, are from calculations in our DFT code, another code. On our DFT code's structures for 81 cases, VASP's barriers and energies differed from that code's by a mean 0.016 eV in r²SCAN+rVV10 (1.4% of their mean size), by 0.009 eV or less in HSE06-D3(BJ) and RPBE (under 1%), and by 0.031 eV in rev-vdW-DF2 (3%). In the 38 quickest of 64 cases that were repeated whole, r²SCAN+rVV10's values differed by a median 0.013 eV (1%). But three of those searches ended with another path or site, and had values up to fourfold, or 1.5 eV, apart. RPBE has no dispersion term, so can put a state that dispersion binds, as it does a large adsorbed molecule, far too high. The methods' agreement is therefore also counted without it. "], "members": [{"member": "(0001)-2×2 with metal adatoms", "note": "Its own record lists a doubt.", "r²SCAN+rVV10": -0.73, "HSE06-D3(BJ)": -0.73, "rev-vdW-DF2": -0.69, "RPBE": -0.72}, {"member": "(11-20)", "r²SCAN+rVV10": -0.74, "HSE06-D3(BJ)": -0.66, "rev-vdW-DF2": -0.71, "RPBE": -0.73}], "agreement": {"margin": 0.03, "all methods but RPBE": {"on_each_member's_sign": {"agree": 2, "disagree": 0}, "on_each_pair's_order": {"agree": 0, "disagree": 0, "too_close_to_tell": 1}}, "all methods": {"on_each_member's_sign": {"agree": 2, "disagree": 0}, "on_each_pair's_order": {"agree": 0, "disagree": 0, "too_close_to_tell": 1}}, "HSE06-D3(BJ) against r²SCAN+rVV10": {"on_each_member's_sign": {"agree": 2, "disagree": 0}, "on_each_pair's_order": {"agree": 0, "disagree": 0, "too_close_to_tell": 1}, "mean_difference": 0.04, "mean_absolute_difference_as_percent_of_the_mean_size": 5.4, "mean_absolute_difference_in_changes_between_members_as_percent_of_their_mean_size": null}, "rev-vdW-DF2 against r²SCAN+rVV10": {"on_each_member's_sign": {"agree": 2, "disagree": 0}, "on_each_pair's_order": {"agree": 0, "disagree": 0, "too_close_to_tell": 1}, "mean_difference": 0.035, "mean_absolute_difference_as_percent_of_the_mean_size": 4.8, "mean_absolute_difference_in_changes_between_members_as_percent_of_their_mean_size": null}, "RPBE against r²SCAN+rVV10": {"on_each_member's_sign": {"agree": 2, "disagree": 0}, "on_each_pair's_order": {"agree": 0, "disagree": 0, "too_close_to_tell": 1}, "mean_difference": 0.01, "mean_absolute_difference_as_percent_of_the_mean_size": 1.4, "mean_absolute_difference_in_changes_between_members_as_percent_of_their_mean_size": null}}}]}